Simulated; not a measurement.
{"formula": "K3La2NdO6", "space_group": "C2/m", "property": "relaxed structure and formation energy", "method": {"name": "r²SCAN", "program": "our DFT code", "known_error": "On compounds of trivalent lanthanides with 4f in the core in our tests, it missed measured volumes by 1.5% and five formation enthalpies by 0.1 eV per atom on average. Its competing phases and elements may have used any of our builds. Put on one zero, their energies agreed within 0.13 meV per atom in nine of ten, but about one magnetic run in fifty ended in another state."}, "notes": ["A learned potential took the relaxation's first steps, and DFT finished it. No distortion of lower symmetry was looked for, except any that an order of spins or orbitals brings, so the crystal may be unstable against one.", "The hull is built from a list of measured and predicted phases of these elements, in the same method. Most of those were relaxed by a learned potential and then loosely by DFT, which in a few left the potential's cell as it was.", "A label such as K1 counts that element's sites, in the structure's order.", "Our list of phases has no other structure of this formula, so none was compared.", "Nd is calculated as trivalent, with its 4f electrons held in the core, so their moment and levels are left out. Its PAW file is pslibrary's, regenerated with an added f projector that was set by agreement with VASP.", "Holding 4f in the core leaves false steps in formation energy from one lanthanide to the next. In our tests against measurement, and relative to La₂O₃, the sesquioxides in plain r²SCAN are bound too weakly by 0.4 eV for each Pr, 0.25 for Nd and 0.1 for Sm, and too strongly by up to 0.1 for Tb to Er and 0.2 for Tm. Gd's and Lu's, with 4f in the valence, are 0.15 and 0.2 too weak on that scale. The steps are smaller in alloys. The energy above the hull mostly cancels these steps. A frozen 4f shell overstates the lanthanides' contraction. In our r²SCAN tests against measured cells, insulators' volumes were typically 2% too large with Pr or Nd and 1 to 2% too small with Dy to Tm, against 0.5% too large with Y, La or Lu.", "The gap in r²SCAN is usually too narrow, but the 4f levels that are left out, above all Pr's and Tb's, can really lie inside a wide gap, and make the real one narrower still."], "structure": {"cell": {"a": 6.382, "b": 11.054, "c": 6.58, "beta": 108.86}, "sites": [["K", "2a", 0, 0, 0], ["K", "4g", 0, 0.3342, 0], ["La", "4h", 0, 0.1667, 0.5], ["Nd", "2d", 0, 0.5, 0.5], ["O", "4i", 0.2354, 0, 0.6932], ["O", "8j", 0.2289, 0.3355, 0.6935]], "relaxed_in": "r²SCAN", "before_relaxation": {"source": "a calculated one from the Alexandria database", "space_group": "C2/m", "cell": {"a": 6.408, "b": 11.1, "c": 6.655, "beta": 108.73}, "sites": [["K", "2a", 0, 0, 0], ["K", "4g", 0, 0.3342, 0], ["La", "4h", 0, 0.1667, 0.5], ["Nd", "2d", 0, 0.5, 0.5], ["O", "4i", 0.2341, 0, 0.6907], ["O", "8j", 0.2285, 0.3352, 0.6911]]}}, "values": {"formation_energy_eV_per_atom": -2.854, "energy_above_hull_meV_per_atom": 0, "band_gap_eV": 4.19, "gap_is_direct": false, "least_direct_gap_eV": 4.2, "density_g_per_cm3": 4.8, "volume_Å3_per_atom": 18.3, "magnetic_order_without_4f_moments": "none", "dimensions_of_bonding": 3, "is_polar": false, "nearest_neighbours_Å": {"Nd–O": 2.42, "La–O": 2.46, "K–O": 2.84}, "neighbours": {"K1": "6 O (4 at 2.85 and 2 at 2.88 Å) [KO₆ octahedron, angles 79 to 101°]", "K2": "6 O (2 at 2.84, 2 at 2.85 and 2 at 2.89 Å) [KO₆ octahedron, angles 79 to 100°]", "La": "6 O at 2.46 Å [LaO₆ octahedron, angles 81 to 98°]", "Nd": "6 O at 2.42 Å [NdO₆ octahedron, angles 83 to 97°]", "O1": "1 Nd at 2.42 Å, 2 La at 2.46 Å and 3 K (2 at 2.84 and 1 at 2.88 Å)", "O2": "1 Nd at 2.42 Å, 2 La at 2.46 Å and 3 K (2 at 2.85 and 1 at 2.89 Å)"}, "shortest_distances_of_other_pairs_Å": {"K–K": 3.67, "La–La": 3.68, "La–Nd": 3.68, "K–Nd": 3.77, "K–La": 3.77}, "lowest_mixture_of_other_formulas": [{"formula": "KLaO2", "space_group": "R-3m", "share_of_atoms": 0.667, "formation_energy_eV_per_atom": -2.865, "structure_is_from": "the Materials Project"}, {"formula": "KNdO2", "space_group": "R-3m", "share_of_atoms": 0.333, "formation_energy_eV_per_atom": -2.833, "structure_is_from": "the Materials Project"}], "energy_above_that_mixture_meV_per_atom": 0}, "notes_on_the_results": {"notes": ["Through its 6 O, La shares edges with 3 La and 3 Nd. Through its 6 O, Nd shares edges with 6 La. That count leaves out K.", "The formation energy is relative to bcc K, double hcp La, double hcp Nd and O₂ molecules.", "No moments survive from a start with parallel spins.", "The band gap is indirect, from a point near k = (0.07, 0, 0.26) to the zone-boundary point k = (0, 1, 0). The least direct gap lies at the zone-boundary point k = (0.5, 0.5, −0.5). Here k is in the reciprocal axes of the conventional cell."]}, "run_times": {"relaxation_and_ground_state": ["The learned potential PET-OMat, first guess at the structure, which DFT may not use (12 atoms): 7 s on 4 vCPUs (AMD EPYC).", "Our DFT code, r²SCAN single point, 2 runs (12 atoms): 26 s (192 k-points) and 27 s (45 k-points, spin-polarised) on 4 vCPUs (Intel Xeon).", "Our DFT code, r²SCAN relaxation (12 atoms, 45 k-points, 5 steps): 28 s on 4 vCPUs (Intel Xeon).", "Our DFT code, r²SCAN single point with band energies (12 atoms, 36 k-points, bands at 118 k-points): 10 s on 16 vCPUs (Intel Xeon).", "Our DFT code, r²SCAN single point with band energies, 2 runs (12 atoms, 36 k-points): 14 s (bands at 27 k-points) and 29 s (bands at 53 k-points) on 4 vCPUs (Intel Xeon).", "Together these used 11 vCPU-minutes."]}}